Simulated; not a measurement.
{"material": "amorphous Al₂₉Ti₂₇Zr₂₅La₁₉ oxide", "nominal_atomic_percent": {"Al": 10.51, "La": 6.88, "O": 63.77, "Ti": 9.78, "Zr": 9.06}, "how_its_cells_were_made": "The learned potential PET-MAD-S 1.6 cooled 6 melts of about 100 atoms (starting temperature 3800 to 4400 K) at 83 to 96 K/ps, with its pressure corrected to DFT's, to 45% of their starting temperature, and then to 300 K in a few ps. VASP, in r²SCAN+rVV10 without spin, then relaxed each glass's atoms and volume at 0 K. Springs kept the hot anions from pairing. So fast a quench leaves more disorder than a real glass has, and the composition may really crystallise or unmix.", "cell": "Number 4 of 6. One cell's values scatter about the glass's.", "atoms_in_the_cell": {"Al": 9, "La": 7, "O": 62, "Ti": 10, "Zr": 9}, "structure": {"method": "A learned potential's quench, last relaxed in r²SCAN+rVV10 by our DFT code.", "cubic_cell_side_angstrom": 10.646, "positions_angstrom": {"Al": [[3.05, 2.16, 8.45], [0.81, 8.68, 0.49], [3.3, 2.9, 5.47], [9.59, 1.93, 2.07], [2.25, 6.64, 1.98], [8.72, 3.3, 7.12], [6.36, 2.69, 0.83], [5.44, 0.78, 8.87], [2.3, 10.41, 9.56]], "La": [[2.06, 2.6, 0.96], [8.26, 9.89, 7.42], [7.43, 9.91, 0.6], [4.15, 9.55, 6.03], [0.82, 4.4, 7.59], [0.75, 0.98, 5.48], [7.0, 4.03, 3.73]], "O": [[3.92, 7.01, 2.4], [8.85, 5.61, 10.35], [1.67, 7.08, 0.29], [5.11, 3.38, 5.24], [2.25, 2.22, 6.88], [6.18, 2.08, 9.81], [4.64, 9.73, 3.31], [8.59, 0.48, 2.47], [9.88, 7.77, 4.32], [0.65, 9.45, 9.47], [8.64, 0.26, 9.49], [1.89, 2.89, 4.29], [0.46, 5.84, 5.64], [6.24, 4.41, 10.64], [5.05, 5.3, 7.03], [5.82, 7.92, 5.12], [5.91, 7.78, 0.85], [5.25, 3.52, 2.07], [1.4, 5.87, 3.31], [3.28, 3.8, 9.28], [2.16, 9.92, 0.69], [0.89, 4.46, 10.09], [6.73, 6.08, 8.54], [2.8, 4.6, 6.15], [9.14, 5.06, 3.97], [6.03, 0.32, 7.15], [8.14, 2.96, 1.38], [0.08, 3.59, 1.98], [6.29, 5.96, 2.8], [0.52, 0.3, 2.85], [1.38, 8.29, 2.53], [3.14, 1.1, 2.42], [5.94, 1.05, 1.66], [2.9, 4.98, 1.18], [10.36, 7.12, 8.54], [7.15, 5.56, 5.48], [10.35, 1.73, 0.46], [3.1, 7.33, 5.51], [5.83, 9.79, 9.48], [8.02, 1.93, 6.04], [4.03, 1.19, 5.08], [2.71, 9.39, 8.1], [4.9, 7.76, 7.55], [1.52, 1.46, 9.35], [10.24, 0.58, 7.47], [4.34, 6.13, 9.97], [9.14, 10.29, 4.99], [2.1, 9.67, 4.53], [3.76, 0.82, 9.42], [2.24, 6.44, 8.24], [10.27, 3.24, 6.06], [9.08, 5.12, 7.38], [0.62, 8.57, 6.44], [9.52, 2.34, 3.83], [9.52, 2.92, 8.81], [6.44, 1.33, 4.28], [7.85, 8.18, 9.39], [9.82, 8.89, 1.09], [8.02, 7.6, 6.82], [4.72, 2.38, 7.71], [6.96, 3.4, 7.47], [7.57, 8.77, 2.83]], "Ti": [[8.64, 6.57, 8.82], [5.99, 2.11, 6.24], [8.26, 1.06, 4.34], [2.13, 10.16, 2.69], [3.47, 6.12, 6.81], [1.17, 8.21, 8.06], [4.87, 0.86, 3.15], [2.52, 5.56, 10.04], [6.3, 6.76, 6.56], [10.18, 1.14, 9.21]], "Zr": [[5.01, 5.45, 1.31], [1.29, 7.59, 4.61], [0.34, 4.22, 4.06], [9.65, 3.91, 0.11], [9.52, 9.25, 3.01], [5.76, 7.74, 9.48], [5.59, 4.12, 8.75], [5.74, 7.91, 3.05], [9.1, 6.29, 5.57]]}}, "density": {"method": "The volume that VASP's r²SCAN+rVV10 gave after the learned potential's quench.", "known_error": "It was 4% from the measured density (root mean square) in 45 oxide glasses and dense films.", "g_per_cm3": 4.83}, "thermal_conductivity": {"method": "Calculated by the harmonic theory of Allen and Feldman, in r²SCAN+rVV10 without spin, by our plane-wave PAW DFT code. That relaxed the cell's atoms again at its volume, to 0.003 eV/Å, and found its force constants by perturbation theory, at 500 eV and Γ. They were interpolated to 4×4×4 wavevectors, with the long-ranged forces of the Born charges. A mode's diffusivity sums its couplings to the others by the heat flux, and we gave that sum's delta function a Gaussian's standard deviation of 1.2 meV, which is four spacings of the lower half of the modes. The modes have Bose–Einstein statistics, and the structure is frozen at every temperature. Anharmonicity, the long free paths of sound waves, any electrons' heat and a film's interfaces are left out.", "known_error": "It usually reads low, and it failed its check on films. For about 55 bulk oxide glasses at room temperature, it gave a median 0.8 of the measured value, and 0.65 to 1.1 for eight in ten. About a quarter of those were measured as diffusivities, which we multiplied by our own heat capacities. For 19 oxide and nitride films the median was 0.8 too, but that range was 0.5 to 1.6, and it predicted the changes between one laboratory's films no better than assuming none. In–Zn and In–Ga–Zn oxides read 0.45 to 0.75, and no oxide of Hf or Zr could be checked. Other temperatures are nearly unchecked, and the cold values can be much lower still, as Si₃N₄'s was at 100 K.", "at_300_k_w_per_m_k": 0.982, "along_x_y_and_z_at_300_k_w_per_m_k": [1.01, 0.964, 0.971], "by_temperature_w_per_m_k": {"100 K": 0.449, "150 K": 0.65, "200 K": 0.798, "250 K": 0.905, "300 K": 0.982, "400 K": 1.08, "500 K": 1.13, "600 K": 1.17}}, "dielectric_response": {"method": "Perturbation theory in r²SCAN+rVV10 by our DFT code, on a shifted 2×2×2 mesh, with the ions' part from the harmonic modes at Γ. One soft mode can dominate that part in a cell.", "known_error": "These weren't themselves checked against measurements. In 356 oxide cells both constants were a median 2% above those of a method in VASP, whose static constant erred by about 25% against measured oxides. That one was 1.6 to 1.8 times too high for five of nine films with much La or Zr, and only 0.4 to 0.6 of the four highest measured constants, those of Nb₂O₅, SrTa₂O₆, LaLuO₃ and a bismuth borate.", "electronic_dielectric_constant": 4.36, "static_dielectric_constant": 21.4, "mean_born_charges_e": {"Al": 3.09, "La": 4.26, "O": -2.43, "Ti": 4.7, "Zr": 5.11}}, "run_times": ["r²SCAN+rVV10 relaxation, perturbation theory with a field and Allen–Feldman sums in our DFT code (97 atoms): 487 s on 16 vCPUs (AMD EPYC)."]}